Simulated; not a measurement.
{"formula": "Y3Mg3PdAg2", "space_group": "P-62m", "property": "plasma frequency and Fermi velocity", "method": {"name": "r²SCAN", "program": "The DFT code and BoltzTraP2 26.3.1", "known_error": "In our tests on 28 metals, its plasma frequencies missed the measured ones by 13% in the median and were mostly too high, most of all in the magnets Fe and FeSn, at 1.7 and 2.6 times the measured."}, "notes": ["BoltzTraP2 interpolated the bands from 1403 irreducible k-points. The sums over the Fermi surface are at 300 K, without spin–orbit coupling. The plasma frequency is Drude's, unscreened. All electrons are taken to have one mean free path λ, which isn't calculated. Correlations that make electrons heavier are left out."], "structure": {"cell": {"a": 7.563, "c": 4.167}, "sites": [["Y", "3f", 0.4061, 0, 0], ["Mg", "3g", 0.7617, 0, 0.5], ["Pd", "1a", 0, 0, 0], ["Ag", "2d", "1/3", "2/3", 0.5]], "relaxed_in": "r²SCAN", "starting_structure": "a calculated one from the Open Quantum Materials Database"}, "values": {"plasma_frequency_eV": 3.7, "rms_fermi_velocity_1e5_m_per_s": 3.56, "resistivity_times_mean_free_path_1e-16_ohm_m2": 14.9, "lowest_plasma_frequency_eV": 3.0, "highest_plasma_frequency_eV": 4.79, "resistivity_times_mean_free_path_along_best_axis_1e-16_ohm_m2": 8.59, "resistivity_times_mean_free_path_along_worst_axis_1e-16_ohm_m2": 23.4}, "ground_state": {"method": "r²SCAN", "program": "dft", "energy_above_hull_meV_per_atom": 12, "magnetic_order": "none"}, "notes_on_the_results": {"notes": ["The plasma frequency is 3.00 eV in the ab plane and 4.79 along c, with a root mean square of 3.70. On their own k-mesh, these sums have 0.95 states per eV and atom at the Fermi level.", "The resistivity times λ is 23.4 × 10⁻¹⁶ Ω m² in the ab plane and 8.59 along c, with a harmonic mean of 14.9."]}, "run_times": {"this_property": ["r²SCAN single point with band energies (9 atoms, 270 k-points, bands at 42 k-points): 22 s on 4 vCPUs (AMD EPYC).", "r²SCAN single point with band energies, 8 runs (9 atoms, 270 k-points): from 11 s (bands at 108 k-points) to 59 s (bands at 1,403 k-points) on 16 vCPUs (AMD EPYC), summing to 3.5 min.", "BoltzTraP2, band interpolation and Boltzmann transport, 5 runs (9 atoms, 6 bands): from 4 s (42 irreducible k-points) to 24 s (1,403 irreducible k-points) on 4 vCPUs (AMD EPYC), summing to 44 s.", "Together these used 60 vCPU-minutes."]}}